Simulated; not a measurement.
{"formula": "Y8FeGa2", "space_group": "C2/m", "property": "electric field gradients and quadrupole couplings", "method": {"name": "r²SCAN", "program": "dft", "known_error": "In our tests on 74 crystals, none a known magnet or with a U, 83 quadrupole couplings lay typically 10% from the measured ones, but small ones can be far off, and in four salts with nearly degenerate d orbitals Fe's Mössbauer splittings were mostly 1.6 to 3 times too large."}, "notes": ["The gradients are for atoms at rest. Vzz is the tensor's principal value of largest size. A coupling is the size of eQVzz/h, for the isotope's tabulated quadrupole moment Q (Stone, IAEA, INDC(NDS)-0833, 2021). A site's number counts its element's sites in the structure's order.", "The gradients are those of the magnetic state, whose order, uneven filling of the orbitals or slight distortion can give a site a gradient or an asymmetry that the structure's symmetry forbids. Where it makes a site's atoms differ, the largest is given. An NQR line leaves out the hyperfine field of that order, which would split it.", "The remaining notes are on the crystal's structure and ground state.", "r²SCAN puts the magnetic metals Cr, Fe and Co too low in energy beside many of their compounds, so one that has been made can seem unstable, most of all where that element is among its competing phases.", "r²SCAN can give a metal moments that are too large, or that the real one lacks, and can choose the wrong order."], "caution": "Some of these results are doubtful; see the notes after them.", "values": {"sites": {"Y1": {"Vzz_1e21_V_per_m2": 3.16, "asymmetry": 0.61}, "Y2": {"Vzz_1e21_V_per_m2": -7.07, "asymmetry": 0.32}, "Y3": {"Vzz_1e21_V_per_m2": -3.66, "asymmetry": 0.3}, "Y4": {"Vzz_1e21_V_per_m2": 3.78, "asymmetry": 0.42}, "Fe": {"Vzz_1e21_V_per_m2": -4.84, "asymmetry": 0.08}, "Ga": {"Vzz_1e21_V_per_m2": 2.4, "asymmetry": 0.7, "Vzz_axis": "at 54° to its shortest bond (to Y)", "isotope": "69Ga", "quadrupole_coupling_size_MHz": 9.91, "highest_NQR_line_MHz": 5.34}}}, "structure": {"cell": {"a": 18.397, "b": 5.023, "c": 6.667, "beta": 105.08}, "sites": [["Y", "4i", 0.0904, 0, 0.4598], ["Y", "4i", 0.1584, 0, 0.9772], ["Y", "4i", 0.2962, 0, 0.6794], ["Y", "4i", 0.4767, 0, 0.2137], ["Fe", "2a", 0, 0, 0], ["Ga", "4i", 0.3159, 0, 0.2553]], "relaxed_in": "r²SCAN", "starting_structure": "a calculated one from the Alexandria database"}, "ground_state": {"method": "r²SCAN", "program": "dft", "energy_above_hull_meV_per_atom": 112, "magnetic_order": "ferromagnetic", "kind_of_order_is_decided_in_this_method": false}, "notes_on_the_results": {"notes": ["By Löwdin's projections, Ga's p orbital along the axis of Vzz holds 0.89 electrons, and the two across it 0.94 each on average. These counts move charge from anions to cations, so they compare only between sites with like neighbours, and to about 0.03 electron. In our tests an imbalance of under 0.2 electron followed the gradient poorly.", "At Y1, Y2, Y3, Y4 and Fe, a coarser mesh of k-points may change the gradient by up to a quarter, or by 0.04 × 10²¹ V/m² where it is small.", "The remaining notes are on the crystal's structure and ground state.", "The magnetic order is undecided, since the lowest states are too close to rank with confidence."]}, "run_times": {"this_property": ["r²SCAN single point with electric field gradients, 2 runs (11 atoms, spin-polarised): 55 s (320 k-points) and 83 s (756 k-points) on 16 vCPUs (AMD EPYC).", "r²SCAN single point (11 atoms, 320 k-points, spin-polarised): 62 s on 16 vCPUs (AMD EPYC).", "Together these used 53 vCPU-minutes."]}}